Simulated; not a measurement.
{"formula": "TlSnSe3", "space_group": "P-1", "property": "electric field gradients and quadrupole couplings", "method": {"name": "r²SCAN+rVV10", "program": "dft", "known_error": "In our tests on 74 crystals, 83 quadrupole couplings of various elements lay typically 10% from the measured ones, and within 25% four times in five, though small ones can be far off."}, "notes": ["The gradients are for atoms at rest. Vzz is the tensor's principal value of largest size. A site's number counts its element's sites in the structure's order.", "Spin–orbit coupling is left out, which can move the gradients at and beside Tl and Sn. In our tests it moved some heavy elements' by next to nothing, and Bi's in Bi₂Se₃ by over half.", "We haven't compared a gradient at Tl with measurement, so the known error doesn't cover it.", "The remaining notes are on the crystal's structure and ground state.", "Without spin–orbit coupling, a narrow gap in r²SCAN+rVV10 of a compound of Sb, Te, Hg or Tl can be too wide as well as too narrow."], "caution": "Some of these results are doubtful; see the notes after them.", "values": {"sites": {"Tl": {"Vzz_1e21_V_per_m2": 2.31, "asymmetry": 0.87}, "Sn": {"Vzz_1e21_V_per_m2": 3.28, "asymmetry": 0.99}, "Se1": {"Vzz_1e21_V_per_m2": -23.5, "asymmetry": 0.83, "Vzz_axis": "at 85° to its shortest bond (to Sn)"}, "Se2": {"Vzz_1e21_V_per_m2": -25.4, "asymmetry": 0.71, "Vzz_axis": "at 87° to its shortest bond (to Sn)"}, "Se3": {"Vzz_1e21_V_per_m2": -47.5, "asymmetry": 0.96, "Vzz_axis": "at 89° to its shortest bond (to Se)"}}}, "structure": {"cell": {"a": 6.889, "b": 6.429, "c": 8.446, "alpha": 115.3, "beta": 95.05, "gamma": 114.34}, "sites": [["Tl", "2i", 0.1051, 0.1601, 0.3522], ["Sn", "2i", 0.3066, 0.6132, 0.0822], ["Se", "2i", 0.0369, 0.4681, 0.7767], ["Se", "2i", 0.3361, 0.212, 0.0405], ["Se", "2i", 0.4181, -0.056, 0.6043]], "relaxed_in": "r²SCAN+rVV10", "starting_structure": "a calculated one, made by putting other elements into a structure from the Materials Project or the Crystallography Open Database and relaxing it with the learned potential PET-OMat"}, "ground_state": {"method": "r²SCAN+rVV10", "program": "dft", "energy_above_hull_meV_per_atom": 30, "magnetic_order": "none"}, "notes_on_the_results": {"notes": ["By Löwdin's projections, Se1's p orbital along the axis of Vzz holds 1.68 electrons, and the two across it 1.39 each on average; Se2's p orbital along the axis of Vzz holds 1.72 electrons, and the two across it 1.40 each on average; Se3's p orbital along the axis of Vzz holds 1.79 electrons, and the two across it 1.23 each on average. These counts move charge from anions to cations, so they compare only between sites with like neighbours, and to about 0.03 electron. In our tests such counts followed large changes of a gradient, but not always those of about 10%.", "Where the asymmetry is near 1, Vzz's sign and axis say little.", "The remaining notes are on the crystal's structure and ground state.", "The crystal's relaxation moved far from the starting structure."]}, "run_times": {"this_property": ["r²SCAN+rVV10 single point with electric field gradients (10 atoms, 144 k-points): 24 s on 16 vCPUs (Intel Xeon).", "r²SCAN+rVV10 single point (10 atoms, 144 k-points): 25 s on 16 vCPUs (Intel Xeon).", "Together these used 13 vCPU-minutes."]}}